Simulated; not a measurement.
{"formula": "BaNdMn2O6", "space_group": "P4/mmm", "property": "magnetic ordering temperature, exchange couplings and magnons", "method": {"name": "r²SCAN linear response, with a classical Monte Carlo", "program": "Our DFT code and UppASD 6.0.2"}, "notes": ["The spins are turned slightly, with all the electrons free to relax, and the energy is mapped on E = −Σ J e·e over pairs of unit vectors, so a positive J favours parallel spins.", "The response leaves out the U with which the crystal was relaxed.", "The Curie–Weiss temperature is much rougher than an ordering temperature, and can have the wrong sign where couplings compete.", "A coupling's neighbours are the number of such pairs that an atom of its first site has, on average.", "The remaining notes are on the crystal's structure and ground state.", "Nd is calculated as trivalent, with its 4f electrons held in the core, so their moment and levels are left out. Its PAW file is pslibrary's, regenerated with an added f projector that was set by agreement with VASP.", "r²SCAN+U can choose the wrong magnetic order, or give one to a crystal that really has none."], "caution": "Some of these results are doubtful; see the notes after them.", "structure": {"cell": {"a": 3.892, "c": 7.787}, "sites": [["Ba", "1a", 0, 0, 0], ["Nd", "1b", 0, 0, 0.5], ["Mn", "2h", 0.5, 0.5, 0.2536], ["O", "1c", 0.5, 0.5, 0], ["O", "1d", 0.5, 0.5, 0.5], ["O", "4i", 0, 0.5, 0.273]], "relaxed_in": "r²SCAN+U (U = 1.7 eV on Mn)", "starting_structure": "a calculated one from the Materials Project"}, "values": {"curie_temperature_without_4f_moments_K": 342, "mean_field_temperature_without_4f_moments_K": 411, "curie_weiss_temperature_without_4f_moments_K": 411, "model_keeps_the_order": true, "magnon_bandwidth_meV": 102, "spin_wave_stiffness_meV_Å2": 343, "exchange_stiffness_pJ_per_m": 8.2, "mean_spins_with_what_they_induce_μB": {"Mn": 3.5}, "chief_couplings": [{"pair": "Mn–Mn", "distance_Å": 3.84, "neighbours": 1, "J_meV": 19.8}, {"pair": "Mn–Mn", "distance_Å": 3.89, "neighbours": 4, "J_meV": 12.5}, {"pair": "Mn–Mn", "distance_Å": 3.95, "neighbours": 1, "J_meV": -0.05}, {"pair": "Mn–Mn", "distance_Å": 5.47, "neighbours": 4, "J_meV": -0.9}, {"pair": "Mn–Mn", "distance_Å": 5.55, "neighbours": 4, "J_meV": 0.29}, {"pair": "Mn–Mn", "distance_Å": 7.79, "neighbours": 2, "J_meV": 6.6}, {"pair": "Mn–Mn", "distance_Å": 7.79, "neighbours": 4, "J_meV": 4.8}, {"pair": "Mn–Mn", "distance_Å": 11.63, "neighbours": 1, "J_meV": 1.2}]}, "measured": ["The measured magnetic order of its Mn atoms is antiferromagnetic, in an A-type pattern, at 5 K, from the magnetisation, on a polycrystal (Miyauchi et al., arXiv:1105.2366, 2011).", "A real order can be non-collinear, or repeat over a longer distance than any of the few arrangements that are calculated."], "ground_state": {"method": "r²SCAN+U", "program": "our DFT code", "energy_above_hull_meV_per_atom": 12, "magnetic_order_without_4f_moments": "ferromagnetic"}, "notes_on_the_results": {"notes": ["An oxide or a halide without a gap is often a false metal, whose couplings can be far from the real crystal's.", "In this calculation it is a metal. The 4f spins of Nd are left out, since those electrons are held in the core. So these results are for the other spins alone. In the real crystal the 4f spins couple to those, which can change the order, its temperature and its magnons, most where the other spins' own couplings are weak.", "All of one atom's couplings add up to: Mn +106 meV. The model fades them out between 12 and 24 Å, and each sum is of the faded ones, though the chief couplings are given whole.", "In the model this order is stable against every small turn, so no spiral, canting or other order lies lower.", "The magnons are from linear spin-wave theory without anisotropy. The higher magnons would be broadened by the electrons' spin flips.", "The response is on a k-mesh of 1,183 points, with a smearing of 0.1 eV.", "A metal's distant couplings converge slowly. In our test on 142 metals of up to 16 atoms, by the force theorem, a k-mesh 1.5 times as fine, with the couplings faded out by 36 Å, changed the mean-field temperature by a median 1%. It changed those stiffnesses and magnon speeds that we would give as values by a median 3%, and one in ten by over 14%, and it reversed the order's stability against small turns in 9 of the metals.", "The remaining notes are on the crystal's structure and ground state.", "The Mn ions lie on a symmetry axis and, by a rough count from the net moment, may have their d level partly filled, and no run started from a Jahn–Teller distortion that alternates from ion to ion. So r²SCAN+U could have missed a gap that needs such a distortion, or an order of the orbitals or charges.", "The crystal comes out as a metal with its U, which suits insulators: a U favours moments, and an order of charges or orbitals that would open a gap can be missed."]}, "run_times": {"this_property": ["Our DFT code, r²SCAN single point (10 atoms, 128 k-points, spin-polarised, light settings): 12 s on 4 vCPUs (AMD EPYC).", "Our DFT code, r²SCAN single point with exchange couplings (10 atoms, 1,183 k-points, spin-polarised): 9.9 min on 4 vCPUs (Intel Xeon).", "UppASD, classical Heisenberg Monte Carlo temperature scan with the model's ground state and spin waves (2 spins and 988 couplings per cell, supercells of some thousands of spins): 4.8 min on 2 vCPUs (AMD EPYC).", "Together these used 50 vCPU-minutes."]}}